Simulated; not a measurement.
{"formula": "YbNbO4", "space_group": "C2/c", "property": "electric field gradients and quadrupole couplings", "method": {"name": "r²SCAN", "program": "dft", "known_error": "In our tests on 74 crystals, none a known magnet or with a U, 83 quadrupole couplings lay typically 10% from the measured ones, but small ones can be far off, and in four salts with nearly degenerate d orbitals Fe's Mössbauer splittings were mostly 1.6 to 3 times too large."}, "notes": ["The gradients are for atoms at rest. Vzz is the tensor's principal value of largest size. A coupling is the size of eQVzz/h, for the isotope's tabulated quadrupole moment Q (Stone, IAEA, INDC(NDS)-0833, 2021). A site's number counts its element's sites in the structure's order.", "Spin–orbit coupling is left out, which can move the gradients at and beside Yb. In our tests it moved some heavy elements' by next to nothing, and Bi's in Bi₂Se₃ by over half.", "The gradients are those of the magnetic state, whose order, uneven filling of the orbitals or slight distortion can give a site a gradient or an asymmetry that the structure's symmetry forbids. Where it makes a site's atoms differ, the largest is given. An NQR line leaves out the hyperfine field of that order, which would split it.", "The remaining notes are on the crystal's structure and ground state.", "r²SCAN binds trivalent Yb too weakly, by about 0.6 eV for each Yb atom beyond its usual error, and divalent YbCl₂ by 0.4, in our tests against measurement. It also puts Yb's filled 4f levels too high, which narrows the gap of a compound of divalent Yb or closes it.", "Beside the open 4f shell of trivalent Ce, Eu or Yb, the gap in r²SCAN usually opens at the 4f levels, and was 4 to 8 times too narrow in our tests on five oxides.", "With spin–orbit coupling a gap in r²SCAN is usually too narrow, so it needn't be nearer the real one than the gap without.", "r²SCAN can choose the wrong magnetic order, or give one to a crystal that really has none."], "caution": "Some of these results are doubtful; see the notes after them.", "structure": {"cell": {"a": 7.029, "b": 10.821, "c": 5.065, "beta": 132.15}, "sites": [["Yb", "4e", 0, 0.1279, 0.25], ["Nb", "4e", 0, 0.6099, 0.25], ["O", "8f", 0.1652, 0.2871, 0.6652], ["O", "8f", 0.2485, 0.4685, 0.2053]], "relaxed_in": "r²SCAN", "starting_structure": "a calculated one from the Materials Project"}, "values": {"sites": {"Yb": {"Vzz_1e21_V_per_m2": null}, "Nb": {"Vzz_1e21_V_per_m2": -9.19, "asymmetry": 0.57, "Vzz_axis": "at 62° to its shortest bond (to O)", "isotope": "93Nb", "quadrupole_coupling_size_MHz": 71.1, "highest_NQR_line_MHz": 11.5}, "O1": {"Vzz_1e21_V_per_m2": -1.25, "asymmetry": 0.62, "isotope": "17O", "quadrupole_coupling_size_MHz": 0.773, "highest_NQR_line_MHz": 0.218}, "O2": {"Vzz_1e21_V_per_m2": 1.84, "asymmetry": 0.96, "isotope": "17O", "quadrupole_coupling_size_MHz": 1.14, "highest_NQR_line_MHz": 0.304}}}, "ground_state": {"method": "r²SCAN", "program": "dft", "energy_above_hull_meV_per_atom": 0, "magnetic_order": "ferromagnetic", "kind_of_order_is_decided_in_this_method": false}, "notes_on_the_results": {"notes": ["In 10²¹ V/m², Vzz comes out as +5.49 (asymmetry 0.26) at Yb. That isn't given as a value, since the f shell may be partly filled, and this calculation can't be relied on for which of its orbitals are filled.", "By Löwdin's projections, Nb's d orbitals hold 3.06 electrons, and dxy + dx²−y² − (dxz + dyz)/2 − dz² is −0.07, with z along the axis of Vzz. These counts move charge from anions to cations, so they compare only between sites with like neighbours, and to about 0.03 electron. A positive imbalance makes Vzz more positive, but uneven p orbitals, which aren't counted, often outweigh it.", "Where the asymmetry is near 1, Vzz's sign and axis say little.", "The remaining notes are on the crystal's structure and ground state.", "The magnetic order is undecided, since the lowest states are too close to rank with confidence.", "The gap depends on the order: in r²SCAN and on the same k-points, another state, with opposed spins and no net moment, has a gap that is 0.10 eV wider."]}, "run_times": {"this_property": ["r²SCAN single point with electric field gradients (12 atoms, 288 k-points, spin-polarised): 35 s on 16 vCPUs (AMD EPYC).", "r²SCAN single point (12 atoms, 288 k-points, spin-polarised): 39 s on 16 vCPUs (AMD EPYC).", "Together these used 20 vCPU-minutes."]}}